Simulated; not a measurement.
{"formula": "Sc6FeTe2", "space_group": "P-62m", "property": "phonon-limited electrical resistivity", "method": {"name": "An attempt at harmonic phonons and their coupling to the electrons by linear response in r²SCAN, without spin–orbit coupling", "program": "dft", "known_error": "In our tests, several metals that have been made had an imaginary phonon in PBEsol, and of the 48 that didn't, three had one in r²SCAN."}, "notes": ["The run wasn't on the structure given, but on the one to which it relaxes again in r²SCAN without moments.", "The remaining notes are on the crystal's structure and ground state.", "r²SCAN can give a metal moments that are too large, or that the real one lacks, and can choose the wrong order."], "values": {"resistivity_300K_microohm_cm": null}, "structure": {"cell": {"a": 7.711, "c": 3.852}, "sites": [["Sc", "3f", 0.3905, 0, 0], ["Sc", "3g", 0.7645, 0, 0.5], ["Fe", "1a", 0, 0, 0], ["Te", "2d", "1/3", "2/3", 0.5]], "relaxed_in": "r²SCAN", "starting_structure": "a calculated one from the Materials Project"}, "ground_state": {"method": "r²SCAN", "program": "dft", "energy_above_hull_meV_per_atom": 0, "magnetic_order": "ferromagnetic"}, "notes_on_the_results": {"notes": ["No value is given. The ground state has moments, which a run in PBEsol didn't keep, and this calculation is of the crystal without them.", "In r²SCAN it has an imaginary harmonic phonon, of 9.1i meV at Γ. The crystal may distort, or be held by its atoms' own motion, or the functional may be wrong. Over the two modes of that frequency, Fe has 73% of the atoms' mean square displacement and Sc 26%. That displacement is 100% in the plane of a and b. Of the mean square motion between Fe and its nearest neighbours (Sc), 15% is along the bonds and the rest across them. The run stops at the first phonon past about 2.5i meV, so any that it hadn't reached may be more strongly imaginary."]}, "run_times": {"this_property": ["r²SCAN single point, 2 runs (9 atoms): 11 s (54 k-points) and 29 s (637 k-points) on 4 vCPUs (AMD EPYC).", "r²SCAN relaxation (9 atoms, 250 k-points, 6 steps): 40 s on 4 vCPUs (AMD EPYC).", "r²SCAN DFPT electron–phonon coupling with its ground state, Boltzmann resistivity and Eliashberg equations, stopped early after an imaginary phonon (9 atoms, 324 k-points, 12-point q-mesh): 12 min on 60 vCPUs (Intel Xeon).", "Together these used 12 vCPU-hours."]}}